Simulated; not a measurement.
{"property": "hyperfine couplings of a paramagnetic defect, as ESR and ENDOR would see them", "host": "orthorhombic Si₂N₂O", "formula": "Si2N2O", "defect": "C on a site of N next to C on a site of N", "symbol": "C_N–C_N", "charge": 1, "spin_S": "1/2", "method": "Every coupling is calculated by DFT, and not measured, in the plane-wave PAW program VASP 6.6.1 (a patched build), with the tensors as in Szász, Hornos, Marsman and Gali (Phys. Rev. B 88, 075202). Each is under its method's name: the screened hybrid HSE06; DD-PBE0, an unscreened hybrid with a share of 1/ε∞ = 0.311 of exact exchange (with ε∞ from r²SCAN in our DFT code); the meta-GGA r²SCAN; or the GGA PBEsol. With less exact exchange a trapped carrier tends to spread further. The cell has 160 sites, on r²SCAN's lattice from our DFT code, with the Γ point alone, a cutoff of 400 eV and the PAW files C, N, O and Si_GW. The starting structure and the spin came from an earlier search over sites, shapes and spins, in r²SCAN and HSE06 in our DFT code. HSE06 relaxed it at that spin, aiming at forces under 0.05 eV/Å. Each method was then made self-consistent at that one structure and spin, from HSE06's orbitals. The contact term includes VASP's perturbative term for the core's polarisation at C, N and O, which VASP finds with a GGA's potential in every method. It leaves out the frozen core's polarisation at Si. The calculation is scalar-relativistic, with no spin–orbit coupling, and so has no g shift and no orbital term. It has no vibrations either. Nuclear spins, moments and abundances are from EasySpin's table, after Stone (IAEA INDC(NDS)-0658 and 0650).", "lab_check": "For nuclei other than transition-metal guests' own, the method passed its check against 73 measured couplings of 45 centres: HSE06's median error in a coupling's size was 7%, with 65 within 30%. DD-PBE0's was 7%, r²SCAN's 10% and PBEsol's 19%. HSE06's median error in 16 measured quadrupole couplings' sizes was 8%, and 58 of 71 centres had the point group of their source's model. Signs weren't checked, and many of the measured values were read from abstracts or from others' tables. Another 8 measured centres have no finished calculation.", "known_error": "In tests in HSE06 on a few centres, the largest coupling of the atom with the most spin changed by up to 7% in a cell twice as large (5 centres, in SiC, AlN, Si₃N₄ and HfO₂), by up to 3% with a higher cutoff and finer grids (9 centres), and by under 1% when relaxed further (10). In the first two of those tests, weaker couplings changed by up to 11% and 6%. All of those were at the Γ point. For five more centres in smaller cells of InGaZnO₄, In₂O₃ and ZnO, three of them at a mean-value point, the higher cutoff and finer grids changed none by over 4%. In narrower gaps the spin reaches further, and the errors are larger: for Se⁺ in Si, in PBEsol, 512 sites on a mesh changed the nearest Si's coupling by about 20%, and a weaker one by over a factor of two. Each PAW file was tested on a few small radicals or free ions, against all-electron X2C in PySCF in the same functional, with the coupling's operator by our own code. Each isotope below has VASP's error in a for the worst test with s-like spin, and for the worst with pure p or d spin, whose a comes from polarisation alone, where there was such a test. Those errors are percentages of the all-electron HSE06 value, and a positive one lies on the side away from zero. With p or d spin, much of r²SCAN's and PBEsol's difference from HSE06 in a is this error in the core's treatment, so b and the atoms' spins compare the functionals more fairly. The field gradients weren't tested in that way. Quadrupole couplings of B, Zn, Ga, Ge and In may be somewhat off. Searching 61 defects again, with three times the random moves, found a lower state at 7 of their 183 stable charges (4%).", "definitions": "Couplings are for H = S·A·I, with the state's whole spin S, and include the sign of the isotope's magnetic moment. The isotropic part a is the contact term. The axial part b is half of the dipolar principal value of largest size, so an axial tensor has a + 2b along its axis and a − b across it. At g = 2, 28.0 MHz splits a line by 1 mT. Vzz is the electric field gradient's principal value of largest size, and η is |Vxx − Vyy|/|Vzz|. In the methods other than HSE06, b and Vzz are from the principal values whose axes lie nearest to HSE06's. An atom's spin is the net spin, in electrons, of all the space that is nearer to it than to any other atom, so a vacancy's is shared among its neighbours. The parts by angular momentum are those within its PAW sphere, which misses much of a diffuse orbital and can take in some of a neighbour's. Places are in Å from the defect's middle. They and the axes are in the Cartesian frame of the primitive cell below. A small v is a vacancy.", "notes": ["In the search this charge was never the lowest, at any Fermi level in the gap, so it would be seen only out of equilibrium, as after light or irradiation."], "structure_in_HSE06": {"in_words": "One C lies on a 3-fold site of N, with 3 Si at 1.84 to 1.86 Å. One C lies on a 3-fold site of N, with 3 Si at 1.82 to 1.87 Å. Those two atoms are 2.68 Å apart.", "atoms_as_element_x_y_z_spin": ["C -0.26 -1.31 -0.01 0.17", "C 0.26 1.31 0.01 0.64", "Si -0.83 0.18 -0.91 0.02", "Si 0.66 1.21 1.79 0.01", "Si 0.73 -2.66 -0.82 0.00", "Si -0.66 -1.51 1.79 0.00", "Si 0.70 2.94 -0.81 0.00"]}, "spin_on_all_atoms_by_element": {"HSE06": {"C": 0.81, "N": 0.06, "O": 0.08, "Si": 0.04}, "DD-PBE0": {"C": 0.82, "N": 0.06, "O": 0.08, "Si": 0.04}, "r²SCAN": {"C": 0.85, "N": 0.03, "O": 0.09, "Si": 0.04}, "PBEsol": {"C": 0.68, "N": 0.16, "O": 0.11, "Si": 0.05}}, "isotopes": {"¹³C": {"I": "1/2", "γ/2π_MHz/T": 10.708, "natural_abundance_percent": 1.07, "tests_on_radicals": {"with s-like spin": {"all_electron_a_in_HSE06_MHz": 288, "VASP's_error_percent": {"HSE06": 1, "r²SCAN": 9, "PBEsol": 5}}, "with pure p spin": {"all_electron_a_in_HSE06_MHz": 83.2, "VASP's_error_percent": {"HSE06": 5, "r²SCAN": 40, "PBEsol": 19}}, "VASP's_error_in_b_in_HSE06_percent": 3}}, "¹⁷O": {"I": "5/2", "γ/2π_MHz/T": -5.774, "Q_barn": -0.0256, "natural_abundance_percent": 0.038, "tests_on_radicals": {"with s-like spin": {"all_electron_a_in_HSE06_MHz": -275, "VASP's_error_percent": {"HSE06": 3, "r²SCAN": 15, "PBEsol": 6}}, "with pure p spin": {"all_electron_a_in_HSE06_MHz": -58.8, "VASP's_error_percent": {"HSE06": 5, "r²SCAN": 69, "PBEsol": 19}}, "VASP's_error_in_b_in_HSE06_percent": 2}}, "²⁹Si": {"I": "1/2", "γ/2π_MHz/T": -8.465, "natural_abundance_percent": 4.6832, "tests_on_radicals": {"with s-like spin": {"all_electron_a_in_HSE06_MHz": -416, "VASP's_error_percent": {"HSE06": 1, "r²SCAN": -5, "PBEsol": 2}}, "with pure p spin": {"all_electron_a_in_HSE06_MHz": -145, "VASP's_error_percent": {"HSE06": 3, "r²SCAN": -15, "PBEsol": 8}}, "VASP's_error_in_b_in_HSE06_percent": -1}}, "¹⁴N": {"I": "1", "γ/2π_MHz/T": 3.078, "Q_barn": 0.02044, "natural_abundance_percent": 99.632, "tests_on_radicals": {"with s-like spin": {"all_electron_a_in_HSE06_MHz": 127, "VASP's_error_percent": {"HSE06": 2, "r²SCAN": 13, "PBEsol": 5}}, "with pure p spin": {"all_electron_a_in_HSE06_MHz": 26.2, "VASP's_error_percent": {"HSE06": 6, "r²SCAN": 67, "PBEsol": 22}}, "VASP's_error_in_b_in_HSE06_percent": 3}}}, "about_the_shells": "No symmetry was imposed on the runs. The approximate point group has those of the crystal's operations that keep the nearby atoms within 0.07 Å (0.2 Å in a flexible network, if its bonds match), and the main spins and their couplings within 15%, in HSE06 or on a mesh if one was run. Spins and tensors are averaged over it, since the supercell and its k-point often have less symmetry than the defect. Where they split like nuclei by more than that, the group found is too low. A shell is the nuclei of one element that lie about as far from the defect's middle and whose principal values match within about 5% of the largest, by symmetry or by chance. Its values are their mean, and its place, neighbours and axis are those of one of them. Only the defect's own atoms, those with the most spin and the most strongly coupled are given, and none that lies nearly as close to the defect's image in the next cell. The values are for one frozen structure, whose spin can be gathered on fewer atoms than ESR finds. A real centre that hops or tunnels between like distortions shows their average, and one on another of the host's sites may differ.", "approximate_point_group": "C1", "shells": [{"nucleus": "¹³C", "count": 1, "role": "the defect's own and the one with the most spin in HSE06", "place_Å": "0.26 1.31 0.01", "neighbours": "3 Si at 1.82 to 1.87 Å", "spin_on_each_atom": {"HSE06": 0.642, "DD-PBE0": 0.659, "r²SCAN": 0.624, "PBEsol": 0.559}, "spin_in_its_sphere_in_HSE06": {"s": 0.017, "p": 0.297}, "isotropic_a_MHz": {"HSE06": 48.1, "DD-PBE0": 49.2, "r²SCAN": 98.3, "PBEsol": 38.9}, "core's_part_of_a_in_HSE06_MHz": -60.6, "axial_b_MHz": {"HSE06": 59.9, "DD-PBE0": 61.3, "r²SCAN": 60.0, "PBEsol": 48.2}, "principal_values_in_HSE06_MHz": [168, -17.8, -5.83], "axis_of_b_in_HSE06": "0.92 -0.24 -0.31"}, {"nucleus": "¹³C", "count": 1, "role": "the defect's own", "place_Å": "-0.26 -1.31 -0.01", "from_the_nearest_atom_with_the_most_spin_Å": 2.68, "neighbours": "3 Si at 1.84 to 1.86 Å", "spin_on_each_atom": {"HSE06": 0.169, "DD-PBE0": 0.161, "r²SCAN": 0.228, "PBEsol": 0.125}, "spin_in_its_sphere_in_HSE06": {"s": 0.004, "p": 0.071}, "isotropic_a_MHz": {"HSE06": 10.2, "DD-PBE0": 9.12, "r²SCAN": 41.9, "PBEsol": 9.0}, "core's_part_of_a_in_HSE06_MHz": -14.2, "axial_b_MHz": {"HSE06": 14.7, "DD-PBE0": 14.4, "r²SCAN": 20.8, "PBEsol": 11.0}, "principal_values_in_HSE06_MHz": [39.6, -5.74, -3.18], "axis_of_b_in_HSE06": "0.88 0.41 0.24"}, {"nucleus": "¹⁷O", "count": 1, "place_Å": "-2.34 0.56 -0.57", "from_the_nearest_atom_with_the_most_spin_Å": 2.77, "neighbours": "2 Si at 1.59 to 1.63 Å", "spin_on_each_atom": {"HSE06": 0.026, "DD-PBE0": 0.026, "r²SCAN": 0.028, "PBEsol": 0.026}, "spin_in_its_sphere_in_HSE06": {"s": 0.003, "p": 0.018}, "isotropic_a_MHz": {"HSE06": -26.3, "DD-PBE0": -27.3, "r²SCAN": -26.7, "PBEsol": -20.6}, "core's_part_of_a_in_HSE06_MHz": 2.63, "axial_b_MHz": {"HSE06": -3.84, "DD-PBE0": -3.7, "r²SCAN": -4.14, "PBEsol": -4.54}, "principal_values_in_HSE06_MHz": [-34.0, -22.8, -22.1], "axis_of_b_in_HSE06": "0.83 0.24 0.50", "quadrupole_coupling_eQVzz/h_MHz": {"HSE06": -4.88, "DD-PBE0": -4.92, "r²SCAN": -4.6, "PBEsol": -4.47}, "η_in_HSE06": 0.22}, {"nucleus": "²⁹Si", "count": 1, "place_Å": "0.70 2.94 -0.81", "from_the_nearest_atom_with_the_most_spin_Å": 1.87, "neighbours": "1 O at 1.61 Å, 2 N at 1.72 Å and 1 C at 1.87 Å", "spin_on_each_atom": {"HSE06": 0.002, "DD-PBE0": 0.001, "r²SCAN": 0.0, "PBEsol": 0.008}, "spin_in_its_sphere_in_HSE06": {"s": -0.003, "p": -0.008, "d": 0.003}, "isotropic_a_MHz": {"HSE06": 28.3, "DD-PBE0": 30.5, "r²SCAN": 28.2, "PBEsol": 17.5}, "axial_b_MHz": {"HSE06": 1.5, "DD-PBE0": 1.75, "r²SCAN": 1.44, "PBEsol": 0.46}, "principal_values_in_HSE06_MHz": [31.4, 27.4, 26.3], "axis_of_b_in_HSE06": "0.29 0.69 -0.66"}, {"nucleus": "²⁹Si", "count": 1, "place_Å": "0.66 1.21 1.79", "from_the_nearest_atom_with_the_most_spin_Å": 1.83, "neighbours": "1 O at 1.62 Å, 2 N at 1.71 to 1.72 Å and 1 C at 1.83 Å", "spin_on_each_atom": {"HSE06": 0.01, "DD-PBE0": 0.011, "r²SCAN": 0.006, "PBEsol": 0.009}, "spin_in_its_sphere_in_HSE06": {"s": -0.003, "p": -0.005, "d": 0.006}, "isotropic_a_MHz": {"HSE06": 26.9, "DD-PBE0": 28.4, "r²SCAN": 26.6, "PBEsol": 20.1}, "axial_b_MHz": {"HSE06": -1.14, "DD-PBE0": -1.2, "r²SCAN": -1.03, "PBEsol": -0.84}, "principal_values_in_HSE06_MHz": [29.0, 27.1, 24.6]}, {"nucleus": "²⁹Si", "count": 1, "place_Å": "-0.83 0.18 -0.91", "from_the_nearest_atom_with_the_most_spin_Å": 1.82, "neighbours": "1 O at 1.59 Å, 1 N at 1.70 Å and 2 C at 1.82 to 1.84 Å", "spin_on_each_atom": {"HSE06": 0.024, "DD-PBE0": 0.025, "r²SCAN": 0.018, "PBEsol": 0.021}, "spin_in_its_sphere_in_HSE06": {"s": -0.002, "p": -0.006, "d": 0.011}, "isotropic_a_MHz": {"HSE06": 13.7, "DD-PBE0": 14.6, "r²SCAN": 16.1, "PBEsol": 9.57}, "axial_b_MHz": {"HSE06": -1.51, "DD-PBE0": -1.53, "r²SCAN": -1.57, "PBEsol": -1.43}, "principal_values_in_HSE06_MHz": [16.5, 14.0, 10.7]}, {"nucleus": "¹⁷O", "count": 1, "place_Å": "2.26 3.23 -0.53", "from_the_nearest_atom_with_the_most_spin_Å": 2.82, "neighbours": "2 Si at 1.61 to 1.63 Å", "spin_on_each_atom": {"HSE06": 0.022, "DD-PBE0": 0.019, "r²SCAN": 0.026, "PBEsol": 0.034}, "spin_in_its_sphere_in_HSE06": {"p": 0.019}, "isotropic_a_MHz": {"HSE06": -1.72, "DD-PBE0": -2.01, "r²SCAN": -2.48, "PBEsol": -0.52}, "core's_part_of_a_in_HSE06_MHz": 3.2, "axial_b_MHz": {"HSE06": -4.19, "DD-PBE0": -3.83, "r²SCAN": -5.12, "PBEsol": -6.04}, "principal_values_in_HSE06_MHz": [-10.1, 2.61, 2.33], "axis_of_b_in_HSE06": "0.33 0.94 -0.07", "quadrupole_coupling_eQVzz/h_MHz": {"HSE06": -5.08, "DD-PBE0": -5.13, "r²SCAN": -4.79, "PBEsol": -4.67}, "η_in_HSE06": 0.08}, {"nucleus": "¹⁴N", "count": 1, "place_Å": "-0.35 0.02 -2.53", "from_the_nearest_atom_with_the_most_spin_Å": 2.91, "neighbours": "3 Si at 1.70 to 1.73 Å", "spin_on_each_atom": {"HSE06": 0.021, "DD-PBE0": 0.019, "r²SCAN": 0.026, "PBEsol": 0.038}, "spin_in_its_sphere_in_HSE06": {"s": 0.001, "p": 0.014}, "isotropic_a_MHz": {"HSE06": 0.66, "DD-PBE0": 0.69, "r²SCAN": 1.22, "PBEsol": 0.59}, "core's_part_of_a_in_HSE06_MHz": -1.11, "axial_b_MHz": {"HSE06": 1.2, "DD-PBE0": 1.1, "r²SCAN": 1.47, "PBEsol": 1.94}, "principal_values_in_HSE06_MHz": [3.06, -0.65, -0.44], "axis_of_b_in_HSE06": "0.90 -0.16 0.41", "quadrupole_coupling_eQVzz/h_MHz": {"HSE06": -1.99, "DD-PBE0": -2.03, "r²SCAN": -1.85, "PBEsol": -1.7}, "η_in_HSE06": 0.12}], "agreement_between_methods": {"about": "Each is against HSE06. The overlap is 1 − Σ|s − s′|/Σ(|s| + |s′|) over all atoms, and is 1 where their spins are the same. The counts and the mean are over the shells above that have a principal value of 5 MHz or more in HSE06, and the mean is of the changes' sizes, in the principal value whose axis lies nearest to that of HSE06's largest.", "DD-PBE0": {"overlap_of_the_atoms'_spins": 0.98, "shells_with_the_same_sign_of_a": "7 of 7", "same_strongest_shell": true, "mean_change_in_the_largest_principal_value_percent": 5}, "r²SCAN": {"overlap_of_the_atoms'_spins": 0.92, "shells_with_the_same_sign_of_a": "7 of 7", "same_strongest_shell": true, "mean_change_in_the_largest_principal_value_percent": 27}, "PBEsol": {"overlap_of_the_atoms'_spins": 0.86, "shells_with_the_same_sign_of_a": "7 of 7", "same_strongest_shell": true, "mean_change_in_the_largest_principal_value_percent": 25}}, "host_crystal": {"space_group": "Cmc2_1", "primitive_cell_Å": ["0.0000 0.0000 4.8559", "4.4423 2.7505 0.0000", "-4.4423 2.7505 0.0000"], "supercell_matrix": [[-2, 2, 1], [-2, -2, -1], [0, -2, 1]], "nearest_image_Å": 13.5}, "run_times": ["a rough start in PBEsol or PBEsol+U, an HSE06 relaxation, and the couplings in HSE06 and then in the three other methods, in VASP (160 atoms): 3,773 s on 16 vCPUs (Intel Xeon)."]}